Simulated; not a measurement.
{"formula": "Na3Pa2NpSe6", "space_group": "C2/m", "property": "Bader charges", "method": {"name": "r²SCAN+rVV10, with Bader's analysis of the density", "program": "our DFT code", "known_error": "In our tests on over 100 crystals, our DFT code's and VASP's mean charges of an element differed by 0.01 e in the median, and by about 0.3 e at most, in perchlorates, where our DFT code's match a calculation with all the electrons."}, "notes": ["A Bader charge is not an oxidation state: in a salt it's usually smaller, and in an alloy it also counts how the atoms share the space.", "Our own script averages the atoms' charges, and gives any maximum of the density on a bond between two like atoms of a non-metal or metalloid to those atoms.", "Electrons between the atoms, as in an electride, count as an atom's unless the density has a maximum there.", "The values leave out spin–orbit coupling.", "The remaining notes are on the crystal's structure and ground state.", "Few compounds of Pa have been made, so a missing competing phase is likelier than usual.", "A partly filled 5f shell has several states in r²SCAN, and a calculation can end in one that is up to 0.1 eV per atom above the lowest, with another gap and another ranking of the magnetic orders.", "The ground state's moments on protactinium and neptunium are the spins alone, without the orbital moments that spin–orbit coupling brings. The real moments on protactinium and neptunium, and their order, may be quite different, or they may vanish.", "r²SCAN puts the filled 5f levels of protactinium and neptunium too high and the empty ones too low, which can close a gap, and then makes its magnetic order unreliable.", "r²SCAN+rVV10 can give a metal moments that are too large, or that the real one lacks, and can choose the wrong order."], "caution": "The crystal's structure or ground state is in some doubt; see the notes after the results.", "values": {"mean_charges_e": {"Na": 0.86, "Pa": 1.77, "Np": 1.75, "Se": -1.31}, "mean_basin_volumes_Å3": {"Na": 9.4, "Pa": 22.9, "Np": 21.9, "Se": 35.6}}, "structure": {"cell": {"a": 18.498, "b": 4.089, "c": 8.517, "beta": 106.33}, "sites": [["Na", "2a", 0, 0, 0], ["Na", "4i", 0.3351, 0, 0.6564], ["Pa", "4i", 0.3242, 0, 0.1438], ["Np", "2c", 0, 0, 0.5], ["Se", "4i", 0.1654, 0, 0.6019], ["Se", "4i", 0.1628, 0, 0.0923], ["Se", "4i", 0.4911, 0, 0.2498]], "relaxed_in": "r²SCAN+rVV10", "starting_structure": "a calculated one from the Alexandria database"}, "ground_state": {"method": "r²SCAN+rVV10", "program": "our DFT code", "energy_above_hull_meV_per_atom": 20, "magnetic_order": "ferromagnetic", "kind_of_order_is_decided_in_this_method": false}, "notes_on_the_results": {"notes": ["The remaining notes are on the crystal's structure and ground state.", "The magnetic order is undecided, since the lowest states are too close to rank with confidence."]}, "run_times": {"this_property": ["Our DFT code, r²SCAN+rVV10 single point with Bader charges (12 atoms, 288 k-points, spin-polarised): 4.8 min on 16 vCPUs (Intel Xeon)."]}}